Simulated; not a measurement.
{"film": "amorphous Ga–Zn oxide (Ga:Zn = 5:1)", "defect": "one added H", "series": "Added H atoms in amorphous Ga–Zn oxide (Ga:Zn = 5:1), from site to site", "method": "Plane-wave PAW DFT in our DFT code, at the one k-point (¼, ¼, ¼) and at the film's own fixed lattice. r²SCAN found the structures, with the middle of a smooth cutoff at 330 eV in the searches and then at 540 eV. HSE06, DD-PBE0 and HISS are single points at those structures, at 510 eV. DD-PBE0 has 1/ε∞ = 0.309 of exact exchange, by the film's calculated ε∞, and HISS is a double range-separated hybrid. An even number of electrons was relaxed without spin, and then tested for a lower magnetic state in r²SCAN, but in the hybrids only at saddles with a narrow gap. \"HSE06, relaxed\" is no single point, but has each structure converged again in HSE06. At each charge DFT relaxed starting structures about the site, and for a full shell that stayed there a learned potential proposed more. The lowest form at the site was taken, which needn't be the lowest in the cell. Where hops were searched, it then settled, step by step, into any lower minimum that it reaches with its electrons kept, either over less than 0.2 eV or, if that minimum is no hop away, by a way no higher than its lowest hop. Values are for the settled form unless they say otherwise. H was searched throughout one sphere, of radius 3.5 Å about an O, so its forms lie at different places. At +1 it's a hydroxyl. At −1 it was searched as H⁻ on metal, and separately as a hydroxyl beside two electrons that metals trap within 4.2 Å of the H, and a level takes the lower of those in each method unless it says otherwise. That second search mostly began by drawing two metals together as the O between them made way. It had no learned potential, hops or settling, so how fast its form arises is unknown, and charge 0 wasn't started from it. A hop moves an O or H by over 1.5 Å to another site, or changes what an H is bonded to. It keeps any trapped electrons at every minimum and saddle on its way, and in r²SCAN has a barrier back of at least 0.15 eV. Its barrier is r²SCAN's highest saddle over the start, with no zero-point energy or correction for images. Where it has several, those within 0.1 eV of that one were tested too, and some lower ones, as where its prefactor is large. Its rate adds the waiting time over any of them that lengthens the wait by a quarter or more in some method. An untested one may still be the slowest. A rate is along that one way, and counts no time in any minimum but the start. A hop's end may fall further. A single hop may be undone, so these aren't the activation energies of diffusion. Climbing-image nudged elastic bands (NEBs) ran towards the likeliest neighbouring minima. A saddle was sought at each hump, and any that converged was relaxed down both sides, until saddles, or NEBs with no hump, joined the two ends, or a few rounds had run. The lowest hops found are given, with each sort of end in turn. Rates are from harmonic transition-state theory with quantum modes and no thermal expansion, times Skodje and Truhlar's tunnelling factor for a parabolic barrier. A prefactor is one saddle's rate divided by exp(−barrier/kT), so it includes the zero-point energy, which the barrier leaves out. Every method's rate has r²SCAN's prefactor, in which any other mode within 15 cm⁻¹ of zero counts as 15. The modes are the whole cell's, at the lower cutoff. Structures and charges are r²SCAN's. In, Ga and Zn count as bonded to O within 2.65, 2.35 and 2.5 Å, and to H within 2.45, 2.2 and 2.25. A bond to O is broken or made if it passes that by 0.15 Å on both sides. Coordinates are in Å from the O, the vacant site, the H or the middle of two H.", "film's_making": "The film is modelled by 8 cubic, periodic and stoichiometric cells of 174 atoms, with no surface and no hydrogen of their own. A learned potential cooled each from a melt, at 10 K/ps from 1,900 to 700 K, at no pressure. r²SCAN relaxed the cells to zero pressure, though a cube keeps a shear stress of about 1 GPa, and aged them: it put a vacancy (neutral, and +2) or a proton at each O, or a hydride beside each metal atom, relaxed, undid that and relaxed again, and kept any form that was over 0.04 eV lower with no O–O or metal–metal bond. A wider search can still find lower ones. A sputtered or ALD film isn't made so, and its structure may differ.", "known_errors": "At 34 sites r²SCAN's search was repeated with twice the effort and another seed. Of their 50 lowest barriers, 37 stayed within 0.05 eV. The rest moved by a median of 24%, and three several-fold, mostly as the defect began in another form. At the full cutoff and with opposite finite differences, 12 hops' r²SCAN prefactors moved by 0.08 of a decade (root mean square; 20%), but the harmonic approximation itself wasn't tested. Converged again in cells eight times as large, in r²SCAN at the lower cutoff, 61 barriers moved by 0.10 eV (root mean square; 12% of their mean), and most where the defect rearranges the film widely. Nine more had saddles whose filled level lay over r²SCAN's conduction edge or within 0.3 eV of it, and at least four of those ionised. Even with their electrons kept at the defect, the nine fell by 25% on average (17% in HSE06 at those structures), and two by over 75%. At the same structures, 31 r²SCAN barriers differed in VASP by 0.05 eV (root mean square; 6%). Against the RPA at the same structures, 36 barriers of defects with H were on average 12% lower in r²SCAN, and 7 to 8% in HSE06 and DD-PBE0, while HISS's scattered by 12%. For 24 of bare vacancies, the root mean square difference was 5% in HSE06 and DD-PBE0, 10% in r²SCAN and 14% in HISS. ", "lab_check": "We found no measurement of single hops in a film, or of H⁻'s, so only H⁺'s long-range diffusion was tested. For H⁺ in crystalline In₂O₃, HSE06's diffusivity at 450 °C was 6 times the measured one, within our bar of 30 times, but its activation energy was 44% (0.21 eV) too high, which misses our bar of 25%. In amorphous InGaZnO₄, HSE06's diffusivity (a geometric mean of eight cells) was off from four measured ones by a factor of 12 (from the logarithms' root mean square), within the bar of 30, being about 12 times too low at 100 °C and 19 times too high at 400. Its activation energy was 54% (0.44 eV) over the slope through those four, which misses the bar of 25%, and the other methods' were 46 to 68% over. The search was widened after the first comparison, in which HSE06 had a factor of 14 and 61%. The four are from one study, by way of a later paper's figure, of films rich in H whose ratio we took to be 1:1:1, and don't lie on one line: deuterium's slope up to 200 °C is 0.89 eV, and H's from 300 °C is 1.29. In crystalline ZnO, where we set no bar as measured slopes disagree, HSE06's diffusivity at 300 °C was about 85 times two measured ones, which traps may lower. Models of films' anneals and transistors' drift that were built on like calculations have missed their tests against measurements.", "cell": {"atoms": "Ga60 Zn12 O102", "side_Å": 12.77, "film's_density_g/cm³": 5.2}, "site": "cell 1, site 122, an O that was chosen at random, apart from its cell's others", "charges": [{"charge": "+1", "start": {"hydrogen_is": "a hydroxyl", "hydrogen": [{"nearest_O_Å": 0.97, "next_O_Å": 2.28, "between_those_O_Å": 3.24, "nearest_O's_metals": "Ga at 2.08 Å (5 O), Ga at 2.10 Å (5 O), Ga at 2.14 Å (5 O)", "Bader_charge_e": 0.59}]}, "search": "18 relaxations at neighbouring places, 34 NEBs and 47 saddles", "hops": [{"hop": "the proton moves to another O", "saddles_on_the_way": 1, "H_moves_Å": [2.27], "film's_change": {"furthest_move": "O by 0.41 Å", "bonds_made": "1 Ga–O"}, "saddle": {"its_unstable_mode_moves_most": "H", "hydrogen": [{"nearest_O_Å": 1.178, "next_O_Å": 1.28, "between_those_O_Å": 2.36, "nearest_O's_metals": "Ga at 1.90 Å (5 O), Zn at 1.94 Å (4 O), Ga at 2.10 Å (5 O)", "Bader_charge_e": 0.61}], "atoms_within_3.5_Å_of_the_moving_H_xyz": "H 0.00 0.00 0.00; O 0.95 -0.25 -0.65; O -0.89 -0.44 0.81; Ga 0.50 -1.88 0.23; Zn 0.37 0.99 -2.03; Ga -0.75 0.80 2.32; O -0.97 2.26 1.19; O -1.53 1.53 -1.88; Ga 2.98 -0.74 -0.79; Ga -2.85 -0.81 1.16; O 2.34 -2.16 0.30; Zn -2.51 2.07 -0.11; O -0.49 -3.21 -0.58; O 0.73 0.01 3.23; O 1.41 2.55 -1.62; O 0.21 -2.78 1.86; O -3.36 0.01 -0.44; O -1.51 -1.61 -2.62", "imaginary_wavenumber_cm⁻¹": 1005}, "end": {"hydrogen_is": "a hydroxyl", "hydrogen": [{"nearest_O_Å": 0.971, "next_O_Å": 2.46, "between_those_O_Å": 2.75, "nearest_O's_metals": "Ga at 1.97 Å (5 O), Zn at 1.97 Å (4 O), Ga at 2.07 Å (5 O)", "Bader_charge_e": 0.59}]}, "end_over_the_start_eV": {"r²SCAN": 0.31, "HSE06": 0.34, "DD-PBE0": 0.39, "HISS": 0.5, "HSE06, relaxed": 0.33}, "barrier_eV": {"r²SCAN": 0.82, "HSE06": 0.84, "DD-PBE0": 0.89, "HISS": 0.98, "HSE06, relaxed": 0.84}, "barrier's_range_across_methods": {"eV": 0.16, "percent_of_their_mean": 18}, "zero-point_change_eV": -0.16, "rates": {"100 °C": {"prefactor_THz": 1700.0, "log10_of_the_rate_per_second": {"r²SCAN": 4.1, "HSE06": 3.9, "DD-PBE0": 3.3, "HISS": 2.0, "HSE06, relaxed": 3.8}, "range_in_decades": 2.1, "H's_rate_over_D's": 5.5}, "250 °C": {"prefactor_THz": 360.0, "log10_of_the_rate_per_second": {"r²SCAN": 6.6, "HSE06": 6.4, "DD-PBE0": 6.0, "HISS": 5.1, "HSE06, relaxed": 6.4}, "range_in_decades": 1.5, "H's_rate_over_D's": 3.2}, "400 °C": {"prefactor_THz": 170.0, "log10_of_the_rate_per_second": {"r²SCAN": 8.1, "HSE06": 7.9, "DD-PBE0": 7.6, "HISS": 6.9, "HSE06, relaxed": 7.9}, "range_in_decades": 1.2, "H's_rate_over_D's": 2.5}}}, {"hop": "the proton moves to another O", "saddles_on_the_way": 4, "H_moves_Å": [1.76], "film's_change": {"furthest_move": "Zn by 1.37 Å", "move_over_0.5_Å": "1 Zn, 1 Ga and 1 O", "bonds_broken": "1 Ga–O and 1 Zn–O", "bonds_made": "2 Ga–O and 2 Zn–O"}, "saddle": {"its_unstable_mode_moves_most": "H", "hydrogen": [{"nearest_O_Å": 1.163, "next_O_Å": 1.33, "between_those_O_Å": 2.48, "nearest_O's_metals": "Ga at 1.95 Å (4 O), Ga at 2.00 Å (5 O), Zn at 2.01 Å (4 O)", "Bader_charge_e": 0.61}], "atoms_within_3.5_Å_of_the_moving_H_xyz": "H 0.00 0.00 0.00; O -0.13 -0.40 -1.08; O 0.32 0.36 1.24; Ga 1.94 -0.76 1.12; Zn -1.20 1.13 -1.81; Ga 1.67 -0.17 -1.79; O -2.12 1.13 0.61; O 1.08 -2.27 0.32; O 2.46 0.56 -0.23; Ga -0.56 -2.34 -0.84; Ga -1.47 0.14 2.10; Zn 1.39 2.23 0.23; O -0.22 2.59 -0.86; O -1.47 -2.66 0.78; Ga 0.06 -2.54 2.07; O 1.28 1.07 -2.99; Zn -1.39 3.09 0.78", "imaginary_wavenumber_cm⁻¹": 660}, "end": {"hydrogen_is": "a hydroxyl", "hydrogen": [{"nearest_O_Å": 0.979, "next_O_Å": 2.18, "between_those_O_Å": 3.11, "nearest_O's_metals": "Ga at 2.00 Å (4 O), Zn at 2.04 Å (4 O), Ga at 2.10 Å (5 O)", "Bader_charge_e": 0.6}]}, "end_over_the_start_eV": {"r²SCAN": 0.62, "HSE06": 0.63, "DD-PBE0": 0.63, "HISS": 0.68, "HSE06, relaxed": 0.63}, "barrier_eV": {"r²SCAN": 0.96, "HSE06": 0.97, "DD-PBE0": 1.0, "HISS": 1.06, "HSE06, relaxed": 0.98}, "barrier's_range_across_methods": {"eV": 0.1, "percent_of_their_mean": 11}, "zero-point_change_eV": -0.13, "rates": {"100 °C": {"prefactor_THz": 410.0, "log10_of_the_rate_per_second": {"r²SCAN": 1.7, "HSE06": 1.5, "DD-PBE0": 1.1, "HISS": 0.3, "HSE06, relaxed": 1.4}, "range_in_decades": 1.4, "H's_rate_over_D's": 3.7}, "250 °C": {"prefactor_THz": 130.0, "log10_of_the_rate_per_second": {"r²SCAN": 4.9, "HSE06": 4.7, "DD-PBE0": 4.5, "HISS": 3.9, "HSE06, relaxed": 4.7}, "range_in_decades": 1.0, "H's_rate_over_D's": 2.6}, "400 °C": {"prefactor_THz": 72.0, "log10_of_the_rate_per_second": {"r²SCAN": 6.7, "HSE06": 6.6, "DD-PBE0": 6.4, "HISS": 5.9, "HSE06, relaxed": 6.6}, "range_in_decades": 0.8, "H's_rate_over_D's": 2.1}}}, {"hop": "the proton moves to another O", "saddles_on_the_way": 3, "H_moves_Å": [2.18], "film's_change": {"furthest_move": "Zn by 1.34 Å", "move_over_0.5_Å": "1 Zn, 1 Ga and 2 O", "bonds_broken": "1 Ga–O and 2 Zn–O", "bonds_made": "2 Ga–O and 2 Zn–O"}, "saddle": {"its_unstable_mode_moves_most": "H", "hydrogen": [{"nearest_O_Å": 1.174, "next_O_Å": 1.33, "between_those_O_Å": 2.46, "nearest_O's_metals": "Ga at 1.86 Å (4 O), Ga at 1.99 Å (4 O)", "Bader_charge_e": 0.62}], "atoms_within_3.5_Å_of_the_moving_H_xyz": "H 0.00 0.00 0.00; O -1.17 -0.07 -0.06; O 1.21 0.01 0.56; Ga -1.20 -0.87 1.62; O 0.36 1.82 -1.71; Zn 2.06 1.38 -0.77; Zn -0.51 2.66 0.04; O 0.50 -1.32 -2.32; Ga 1.25 1.02 2.29; Zn -0.43 0.30 -2.78; Ga 2.53 -1.44 0.22; O -0.28 0.08 2.96; O 1.12 2.56 1.19; Ga -2.87 0.28 -1.03; O 3.10 -0.28 -1.25; O -0.52 -2.39 2.35; O 1.65 -2.95 -0.52; O -0.85 -3.38 -0.05; Ga 0.08 -3.05 -1.71", "imaginary_wavenumber_cm⁻¹": 1041}, "end": {"hydrogen_is": "a hydroxyl", "hydrogen": [{"nearest_O_Å": 0.993, "next_O_Å": 1.69, "between_those_O_Å": 2.68, "nearest_O's_metals": "Ga at 1.89 Å (5 O), Ga at 1.95 Å (4 O)", "Bader_charge_e": 0.62}]}, "end_over_the_start_eV": {"r²SCAN": 0.53, "HSE06": 0.52, "DD-PBE0": 0.52, "HISS": 0.55, "HSE06, relaxed": 0.52}, "barrier_eV": {"r²SCAN": 1.09, "HSE06": 1.12, "DD-PBE0": 1.16, "HISS": 1.22, "HSE06, relaxed": 1.12}, "barrier's_range_across_methods": {"eV": 0.13, "percent_of_their_mean": 12}, "zero-point_change_eV": -0.16, "rates": {"100 °C": {"prefactor_THz": 5800.0, "log10_of_the_rate_per_second": {"r²SCAN": 1.1, "HSE06": 0.7, "DD-PBE0": 0.1, "HISS": -0.7, "HSE06, relaxed": 0.6}, "range_in_decades": 1.8, "H's_rate_over_D's": 5.9}, "250 °C": {"prefactor_THz": 1200.0, "log10_of_the_rate_per_second": {"r²SCAN": 4.6, "HSE06": 4.3, "DD-PBE0": 3.9, "HISS": 3.3, "HSE06, relaxed": 4.3}, "range_in_decades": 1.3, "H's_rate_over_D's": 3.4}, "400 °C": {"prefactor_THz": 580.0, "log10_of_the_rate_per_second": {"r²SCAN": 6.6, "HSE06": 6.4, "DD-PBE0": 6.1, "HISS": 5.6, "HSE06, relaxed": 6.4}, "range_in_decades": 1.0, "H's_rate_over_D's": 2.6}}}]}, {"charge": "−1", "start": {"hydrogen_is": "H on metal", "hydrogen": [{"nearest_O_Å": 2.364, "its_metals": "Ga at 1.55 Å (4 O)", "Bader_charge_e": -0.4}]}, "search": "22 relaxations at neighbouring places, 18 NEBs and 19 saddles", "ionising": "It can give electrons to the conduction band, as it becomes a hydroxyl. In r²SCAN the lowest such way found has its top 1.33 eV over the start. That is only an upper bound, and has no rate, since the band lies well over its true edge at this k-point.", "hops": [{"hop": "from H on metal to a hydroxyl", "saddles_on_the_way": 1, "H_moves_Å": [1.42], "film's_change": {"furthest_move": "O by 0.99 Å", "move_over_0.5_Å": "1 O", "bonds_broken": "2 Ga–O", "bonds_made": "1 Zn–O"}, "saddle": {"its_unstable_mode_moves_most": "H", "hydrogen": [{"nearest_O_Å": 1.336, "next_O_Å": 2.65, "between_those_O_Å": 3.21, "nearest_O's_metals": "Ga at 1.83 Å (4 O), Zn at 2.03 Å (5 O), Zn at 2.06 Å (5 O)", "its_metals": "Ga at 1.63 Å (3 O)", "Bader_charge_e": 0.11}], "atoms_within_3.5_Å_of_the_moving_H_xyz": "H 0.00 0.00 0.00; O -0.48 1.01 -0.72; Ga 0.11 -0.66 1.49; Zn 0.50 0.68 -2.50; O -1.69 -0.06 2.05; Ga -2.22 0.78 -1.24; Zn 0.44 2.69 -0.04; O 2.78 0.41 0.77; O 1.48 -1.01 -2.31; O 0.86 0.31 3.02; O 1.65 2.17 -1.73; O 0.27 -3.25 -0.02; O 0.61 -2.21 2.44; O -1.70 0.11 -2.89; Ga 1.10 -2.72 -1.65; O -3.34 -0.55 -0.53; Ga -1.89 1.75 2.29; O -0.76 2.97 1.59; Ga -3.08 -0.93 1.27", "imaginary_wavenumber_cm⁻¹": 864}, "end": {"hydrogen_is": "a hydroxyl", "hydrogen": [{"nearest_O_Å": 1.03, "next_O_Å": 2.71, "between_those_O_Å": 3.16, "nearest_O's_metals": "Ga at 1.87 Å (4 O), Zn at 2.10 Å (5 O), Zn at 2.16 Å (5 O)", "Bader_charge_e": 0.46}], "trapped_electrons": {"of_the_highest_filled_level": "Ga with 3 O has 30% (and gains 1.01 e)"}}, "end_over_the_start_eV": {"r²SCAN": 0.69, "HSE06": 0.64, "DD-PBE0": 0.66, "HISS": 0.68, "HSE06, relaxed": 0.64}, "barrier_eV": {"r²SCAN": 0.85, "HSE06": 0.83, "DD-PBE0": 0.84, "HISS": 0.82, "HSE06, relaxed": 0.83}, "barrier's_range_across_methods": {"eV": 0.03, "percent_of_their_mean": 4}, "zero-point_change_eV": -0.03, "rates": {"100 °C": {"prefactor_THz": 28.0, "log10_of_the_rate_per_second": {"r²SCAN": 2.0, "HSE06": 2.2, "DD-PBE0": 2.1, "HISS": 2.4, "HSE06, relaxed": 2.2}, "range_in_decades": 0.4, "H's_rate_over_D's": 2.4}, "250 °C": {"prefactor_THz": 19.0, "log10_of_the_rate_per_second": {"r²SCAN": 5.1, "HSE06": 5.3, "DD-PBE0": 5.2, "HISS": 5.4, "HSE06, relaxed": 5.2}, "range_in_decades": 0.3, "H's_rate_over_D's": 1.9}, "400 °C": {"prefactor_THz": 15.0, "log10_of_the_rate_per_second": {"r²SCAN": 6.8, "HSE06": 7.0, "DD-PBE0": 6.9, "HISS": 7.0, "HSE06, relaxed": 7.0}, "range_in_decades": 0.2, "H's_rate_over_D's": 1.6}}, "notes": ["At the end, in r²SCAN, the highest filled level lies over the conduction edge or within 0.3 eV of it, so in a larger cell the band may take its electrons."]}, {"hop": "H moves among the metals", "saddles_on_the_way": 1, "H_moves_Å": [3.86], "film's_change": {"furthest_move": "O by 0.92 Å", "move_over_0.5_Å": "3 O", "bonds_broken": "1 Ga–O", "bonds_made": "1 Ga–O and 1 Zn–O"}, "saddle": {"its_unstable_mode_moves_most": "H", "hydrogen": [{"nearest_O_Å": 2.094, "its_metals": "Ga at 1.54 Å (3 O), Ga at 1.87 Å (4 O)", "Bader_charge_e": -0.43}], "atoms_within_3.5_Å_of_the_moving_H_xyz": "H 0.00 0.00 0.00; Ga -0.73 0.44 -1.29; Ga -1.22 -0.99 1.02; O 2.05 0.41 -0.17; O 0.16 -0.26 2.11; O -2.11 -0.78 -0.70; Ga 1.93 -0.48 1.37; Ga -0.09 1.57 2.27; O 0.21 -0.10 -2.81; O -0.81 2.22 -1.59; O -1.70 1.99 1.45; O -0.74 -2.79 1.12; Zn 2.31 2.40 -0.04; O 1.05 2.77 1.53; Zn 2.30 0.40 -2.41; O -2.65 -0.57 2.18", "imaginary_wavenumber_cm⁻¹": 148}, "end": {"hydrogen_is": "H on metal", "hydrogen": [{"nearest_O_Å": 2.224, "its_metals": "Ga at 1.62 Å (4 O), Ga at 2.16 Å (4 O)", "Bader_charge_e": -0.49}]}, "end_over_the_start_eV": {"r²SCAN": 0.59, "HSE06": 0.58, "DD-PBE0": 0.62, "HISS": 0.73, "HSE06, relaxed": 0.57}, "barrier_eV": {"r²SCAN": 1.35, "HSE06": 1.34, "DD-PBE0": 1.38, "HISS": 1.42, "HSE06, relaxed": 1.34}, "barrier's_range_across_methods": {"eV": 0.08, "percent_of_their_mean": 6}, "zero-point_change_eV": -0.01, "rates": {"100 °C": {"prefactor_THz": 5.7, "log10_of_the_rate_per_second": {"r²SCAN": -5.4, "HSE06": -5.3, "DD-PBE0": -5.8, "HISS": -6.4, "HSE06, relaxed": -5.4}, "range_in_decades": 1.1, "H's_rate_over_D's": 1.0}, "250 °C": {"prefactor_THz": 6.3, "log10_of_the_rate_per_second": {"r²SCAN": -0.2, "HSE06": -0.1, "DD-PBE0": -0.5, "HISS": -0.9, "HSE06, relaxed": -0.1}, "range_in_decades": 0.8, "H's_rate_over_D's": 1.0}, "400 °C": {"prefactor_THz": 6.6, "log10_of_the_rate_per_second": {"r²SCAN": 2.7, "HSE06": 2.8, "DD-PBE0": 2.5, "HISS": 2.2, "HSE06, relaxed": 2.8}, "range_in_decades": 0.6, "H's_rate_over_D's": 1.1}}}]}], "note_on_the_runs": "A run of rough relaxations has up to four, with the time of all and the steps of the longest.", "run_times": ["rough r²SCAN relaxations of a search, in our DFT code, 11 runs (175 atoms): 174 to 1,965 s each on 4 vCPUs (AMD EPYC, Intel Xeon).", "rough r²SCAN bands, with their saddles and descents, in our DFT code, 45 runs (175 atoms): 396 to 10,071 s each on 4 vCPUs (AMD EPYC, Intel Xeon).", "rough r²SCAN bands, with their saddles and descents, in our DFT code, 7 runs (175 atoms): 93 to 1,767 s each on 8 vCPUs (AMD EPYC, AMD EPYC 9755, Intel Xeon).", "r²SCAN saddle search and single point, in our DFT code, 6 runs (175 atoms): 235 to 732 s each on 8 vCPUs (AMD EPYC, AMD EPYC 9755, Intel Xeon).", "single points in HSE06, DD-PBE0, HISS, with the search for lower states, in our DFT code, 10 runs (175 atoms): 38 to 60 s each on one H100.", "HSE06 saddle search and single point, in our DFT code, 5 runs (175 atoms): 27 to 33 s each on one H100.", "r²SCAN relaxation and single point, in our DFT code, 5 runs (175 atoms): 213 to 393 s each on 8 vCPUs (AMD EPYC, AMD EPYC 9755).", "HSE06 relaxation and single point, in our DFT code, 5 runs (175 atoms): 21 to 27 s each on one H100.", "the whole cell's rough r²SCAN force constants, by finite differences, in our DFT code, 7 runs (175 atoms): 173 to 222 s each on one H100."]}